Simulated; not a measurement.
{"formula": "Sr3Pd3Ga2", "space_group": "Pnma", "property": "Bader charges", "method": {"name": "r²SCAN, with Bader's analysis of the density", "program": "our DFT code", "known_error": "In our tests on over 100 crystals, our DFT code's and VASP's mean charges of an element differed by 0.01 e in the median, and by about 0.3 e at most, in perchlorates, where our DFT code's match a calculation with all the electrons."}, "notes": ["Sites are numbered by element in the order of the structure's list, and are given only where an element's atoms differ by 0.05 e or more.", "A Bader charge is not an oxidation state: in a salt it's usually smaller, and in an alloy it also counts how the atoms share the space.", "Our own script averages the atoms' charges, and gives any maximum of the density on a bond between two like atoms of a non-metal or metalloid to those atoms.", "Electrons between the atoms, as in an electride, count as an atom's unless the density has a maximum there."], "values": {"mean_charges_e": {"Sr": 1.33, "Pd": -1.24, "Ga": -0.14}, "charges_of_unlike_sites_e": {"Pd1": -1.52, "Pd2": -1.09}, "mean_basin_volumes_Å3": {"Sr": 20.7, "Pd": 30.4, "Ga": 21.2}}, "structure": {"cell": {"a": 8.182, "b": 15.315, "c": 6.248}, "sites": [["Sr", "4c", 0.1633, 0.25, 0.1104], ["Sr", "8d", 0.0245, 0.1058, 0.6447], ["Pd", "4c", 0.317, 0.25, 0.5568], ["Pd", "8d", 0.1554, 0.04, 0.1056], ["Ga", "8d", 0.1362, 0.5953, 0.8679]], "relaxed_in": "r²SCAN", "starting_structure": "a calculated one from the Alexandria database"}, "ground_state": {"method": "r²SCAN", "program": "our DFT code", "energy_above_hull_meV_per_atom": 0, "magnetic_order": "none"}, "run_times": {"this_property": ["Our DFT code, r²SCAN single point with Bader charges (32 atoms, 126 k-points): 71 s on 16 vCPUs (Intel Xeon)."]}}